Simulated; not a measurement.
{"formula": "VCoRh", "space_group": "Cm", "property": "relaxed structure and formation energy", "method": {"name": "r²SCAN", "program": "dft", "known_error": "On magnetic metals in our tests, it missed measured formation enthalpies by 0.08 eV per atom and volumes by 2% on average. Its competing phases and elements may have used any of our builds. Put on one zero, their energies agreed within 0.13 meV per atom in nine of ten, but about one magnetic run in fifty ended in another state."}, "notes": ["A learned potential took the relaxation's first steps, and DFT finished it. No distortion of lower symmetry was looked for, except any that an order of spins or orbitals brings, so the crystal may be unstable against one.", "The hull is built from a list of measured and predicted phases of these elements, in the same method. Most of those were relaxed by a learned potential and then loosely by DFT, which in a few left the potential's cell as it was.", "In our tests the cohesive energies of 22 transition metals missed by 0.4 eV per atom on average, and a compound carries its elements' errors in proportion.", "The states at the Fermi level are averaged over about 0.1 eV.", "A label such as V1 counts that element's sites, in the structure's order.", "The formation energy is relative to bcc V, ferromagnetic fcc Co (lower in r²SCAN than its usual form) and fcc Rh.", "Our list of phases has no other structure of this formula, so none was compared.", "r²SCAN puts the magnetic metals Cr, Fe and Co too low in energy beside many of their compounds, so one that has been made can seem unstable, most of all where that element is among its competing phases. In our tests, the formation energies of CoSb, Co₂P, Zr₂Co, HfCo₂, FeGe, FeSi and Cr₃Si lay about 0.1 to 0.2 eV per atom above measured ones, but those of Pt's alloys with Cr or Fe (CrPt₃, FePt, FePt₃ and Fe₃Pt) lay about as far below.", "r²SCAN can give a metal moments that are too large, or that the real one lacks, and can choose the wrong order."], "values": {"formation_energy_eV_per_atom": -0.231, "energy_above_hull_meV_per_atom": 64, "cohesive_energy_eV_per_atom": 5.18, "band_gap_eV": 0.0, "states_at_fermi_level_per_eV_per_atom": 0.67, "unenhanced_sommerfeld_coefficient_mJ_per_K2_per_mol_of_atoms": 1.59, "density_g_per_cm3": 9.38, "volume_Å3_per_atom": 12.56, "magnetic_order": "ferrimagnetic", "kind_of_order_is_decided_in_this_method": true, "net_moment_μB_per_formula_unit": 0.61, "dimensions_of_bonding": 3, "is_polar": true, "nearest_neighbours_Å": {"Co–Co": 2.49, "V–Co": 2.51, "V–Rh": 2.52, "Co–Rh": 2.54}, "neighbours": {"V1": "5 Co (2 at 2.51, 1 at 2.53 and 2 at 2.55 Å), 5 Rh at 2.52 to 2.66 Å and 2 V at 2.90 Å [cuboctahedron]", "V2": "4 Co (1 at 2.52, 2 at 2.60 and 1 at 2.66 Å), 6 Rh at 2.53 to 2.76 Å and 2 V at 2.90 Å [cuboctahedron]", "Co1": "3 Co (1 at 2.49 and 2 at 2.63 Å), 5 V at 2.52 to 2.66 Å and 4 Rh at 2.64 Å [cuboctahedron]", "Co2": "3 Co (1 at 2.49 and 2 at 2.63 Å), 4 V (2 at 2.51 and 2 at 2.60 Å) and 5 Rh at 2.54 to 2.65 Å [cuboctahedron]", "Rh1": "4 Co (1 at 2.54, 1 at 2.63 and 2 at 2.64 Å), 6 V at 2.56 to 2.76 Å and 2 Rh at 2.71 Å [cuboctahedron]", "Rh2": "5 V at 2.52 to 2.66 Å, 5 Co (1 at 2.55, 2 at 2.64 and 2 at 2.65 Å) and 2 Rh at 2.71 Å [cuboctahedron]"}, "lowest_mixture_of_other_formulas": [{"formula": "VRh", "space_group": "Cmmm", "share_of_atoms": 0.667, "formation_energy_eV_per_atom": -0.442, "structure_is_from": "the Materials Project"}, {"formula": "Co", "share_of_atoms": 0.333}], "energy_above_that_mixture_meV_per_atom": 64}, "structure": {"cell": {"a": 8.032, "b": 3.766, "c": 5.168, "beta": 105.33}, "sites": [["V", "2a", 0, 0, 0], ["V", "2a", 0.3051, 0, 0.6104], ["Co", "2a", 0.3261, 0, 0.1332], ["Co", "2a", 0.6472, 0, 0.2934], ["Rh", "2a", 0.6597, 0, 0.8076], ["Rh", "2a", 0.9753, 0, 0.4755]], "relaxed_in": "r²SCAN", "before_relaxation": {"source": "a calculated one from the Alexandria database", "space_group": "Cm", "cell": {"a": 8.133, "b": 3.729, "c": 5.207, "beta": 105.75}, "sites": [["V", "2a", 0, 0, 0], ["V", "2a", 0.3039, 0, 0.6036], ["Co", "2a", 0.323, 0, 0.1292], ["Co", "2a", 0.6486, 0, 0.2913], ["Rh", "2a", 0.6585, 0, 0.8065], ["Rh", "2a", 0.9757, 0, 0.4685]]}}, "run_times": {"relaxation_and_ground_state": ["The learned potential PET-OMat, first guess at the structure, which DFT may not use (6 atoms): 10 s on 4 vCPUs (AMD EPYC).", "r²SCAN single point (6 atoms, 120 k-points, spin-polarised): 43 s on 4 vCPUs (AMD EPYC).", "r²SCAN single point, 2 runs (6 atoms, 576 k-points, spin-polarised, light settings): 96 s to 1.7 min each on 16 vCPUs (AMD EPYC).", "r²SCAN relaxation, 2 runs (spin-polarised): 23 s (6 atoms, 480 k-points, 6 steps) and 37 s (12 atoms, 240 k-points, 8 steps) on 16 vCPUs (AMD EPYC).", "r²SCAN single point, 8 runs (6 atoms, 576 k-points, light settings): from 13 s to 47 s (spin-polarised) on 4 vCPUs, summing to 4.6 min.", "r²SCAN single point, 29 runs (spin-polarised): from 15 s to 87 s (both of those: 12 atoms, 288 k-points, light settings) on 16 vCPUs, summing to 18 min.", "r²SCAN single point, with its SCF unconverged, 2 runs (6 atoms, 576 k-points, spin-polarised, light settings): 7.0 to 9.4 min each on 4 vCPUs.", "r²SCAN single point with band energies, 2 runs (6 atoms, 1,280 k-points, bands at 426 k-points, spin-polarised): 37 to 49 s each on 16 vCPUs (AMD EPYC).", "Together these used 7.7 vCPU-hours."]}}